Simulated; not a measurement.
{"material": "amorphous MgAl₂O₄", "defect": "Rh in place of Mg", "method": "These results are calculated by density functional theory, in the hybrid HSE06 unless a key names another functional. The film is modelled by 6 periodic cells, with no surface, which were chosen from 8 for a low energy and a wide gap. First the learned potential PET-MAD-S 1.6 quenched them from the melt at about 60 K/ps, with springs to keep hot anions from pairing. r²SCAN then aged each by keeping whichever of over 100 local disturbances lowered it, and r²SCAN+rVV10 relaxed it to zero stress. Plain r²SCAN then relaxed its atoms once more. Each site is a random Mg atom of a cell. The film only relaxes about the defect, and isn't melted or annealed with it, so an impurity that was there during growth may be bonded otherwise. Our plane-wave PAW DFT code relaxed each charge at fixed volume and spin, first in r²SCAN (500 eV) from distorted starts and from the neighbouring charges' structures, and then in HSE06 (450 eV) from the best of those, at the k-point (¼, ¼, ¼), with Γ too for the band edges. Spin–orbit coupling and zero-point motion are left out. Charged cells have Kumagai and Oba's correction, and vertical levels that of Gake et al., both in our own code, with the film's dielectric constants from perturbation theory in r²SCAN, at Γ in one to three of its cells.", "known_error": "In our tests, mostly on vacancies, H and main-group guests in oxides and nitrides, a site's thermodynamic level in HSE06 moved by 0.05 eV in VASP at the same structures (root mean square), by 0.2 in a cell four times as large, and by 0.2 with 60% more starts, which moved a mean of six sites by 0.1. Most hardly moved, and a few by 1 eV or more. Those starts moved HSE06's vertical levels by 0.4 eV, and formation energies in both HSE06 and r²SCAN by 0.2, apart from two sites in Si₃N₄. Where we compared them, HSE06's gaps of such cells lay from about 1.5 eV under measured ones (SiO₂ and AlN) to about 1 over (Nb₂O₅), so whether a level near an edge is in a real film's gap isn't settled.", "check_against_measurements": "In HSE06, eleven vertical levels in amorphous oxides were 0.9 eV from measured absorption, photoemission and detrapping energies (root mean square), which misses our bar of 0.6, though an absorption also has the attraction that these leave out. The error in a change was 1.2 eV, against 2.1 for predicting none. HSE06's thermodynamic levels in two silicate glasses failed against redox potentials in melts: under 80% of pairs were in order, and changes were worse than predicting none. A melt compensates each charge and these cells don't, and the errors follow the defect's charge, by about 1 eV for each unit.", "definitions": "A level is the Fermi level at which two relaxed charges are equal in energy, whatever barrier lies between them. A vertical level keeps the atoms of its first charge, and has no attraction between electron and hole. Each method's edges are its own highest filled and lowest empty levels of the same cell with nothing added. They can be tail states, and they and the film's own traps can lie on the miscoordinated atoms that a fast quench leaves. U is the level at which a charge gains an electron less that at which it loses one. It is given only at sites where every carrier is on or beside the defect, and the spin on the Rh changes in both steps with no bond between anions made or broken, so its mean needn't be the difference of the mean levels. A carrier counts as spread if under about half of it lies in a sphere of 15 atoms' volume. So small a cell can't hold a shallow, hydrogen-like state. A state with no unpaired electron is spin-restricted. Each method has its own state of each charge, which is the lowest that it found, except that one with a spread carrier has to be 0.7 eV lower to count, and one with a carrier trapped elsewhere 0.5 eV. Charges that weren't tried can be lower, as the film itself can trap further carriers. A bond is any contact within 0.45 Å of the covalent radii's sum that no third atom bridges at over 80°. Formation energies have the Fermi level at the method's own valence edge, and exchange atoms with fcc Rh and hcp Mg. They leave out what the glass itself gained, where undoing the defect shows a gain. If the Rh held all the change, its formal valence would be the charge plus 2.", "charges_tried": ["+2", "+1", "0", "−1"], "sites": 6, "levels": [{"charges": "+2/+1", "above_valence_edge_in_hse06_ev": {"mean": 0.67, "standard_deviation": 0.29, "sites": 6}, "below_conduction_edge_in_hse06_ev": {"mean": 4.51, "standard_deviation": 0.22, "sites": 6}, "above_valence_edge_by_site_in_hse06_ev": [1.06, 0.75, 0.95, 0.44, 0.37, 0.44], "above_valence_edge_in_r2scan_ev": {"mean": 0.11, "standard_deviation": 0.27, "sites": 6}}, {"charges": "+1/0", "above_valence_edge_in_hse06_ev": {"mean": 2.46, "standard_deviation": 0.19, "sites": 6}, "below_conduction_edge_in_hse06_ev": {"mean": 2.72, "standard_deviation": 0.27, "sites": 6}, "above_valence_edge_by_site_in_hse06_ev": [2.18, 2.5, 2.64, 2.28, 2.65, 2.48], "above_valence_edge_in_r2scan_ev": {"mean": 1.75, "standard_deviation": 0.17, "sites": 6}}, {"charges": "0/−1", "above_valence_edge_in_hse06_ev": {"mean": 3.79, "standard_deviation": 0.14, "sites": 6}, "below_conduction_edge_in_hse06_ev": {"mean": 1.38, "standard_deviation": 0.18, "sites": 6}, "above_valence_edge_by_site_in_hse06_ev": [3.84, 3.91, 3.57, 3.67, 3.81, 3.94], "above_valence_edge_in_r2scan_ev": {"mean": 2.93, "standard_deviation": 0.13, "sites": 6}}], "vertical_levels": [{"from_charge": "+2", "to_charge": "+1", "above_valence_edge_in_hse06_ev": {"mean": 1.89, "standard_deviation": 0.37, "sites": 6}, "below_conduction_edge_in_hse06_ev": {"mean": 3.29, "standard_deviation": 0.28, "sites": 6}, "above_valence_edge_by_site_in_hse06_ev": [2.46, 1.98, 2.15, 1.57, 1.59, 1.57]}, {"from_charge": "+1", "to_charge": "+2", "above_valence_edge_in_hse06_ev": {"mean": -0.53, "standard_deviation": 0.14, "sites": 6}, "below_conduction_edge_in_hse06_ev": {"mean": 5.71, "standard_deviation": 0.13, "sites": 6}, "above_valence_edge_by_site_in_hse06_ev": [-0.39, -0.4, -0.5, -0.58, -0.77, -0.55], "notes_on_hse06": ["At all 6 sites it lies within the valence band."]}, {"from_charge": "+1", "to_charge": "0", "above_valence_edge_in_hse06_ev": {"mean": 4.3, "standard_deviation": 0.38, "sites": 6}, "below_conduction_edge_in_hse06_ev": {"mean": 0.87, "standard_deviation": 0.48, "sites": 6}, "above_valence_edge_by_site_in_hse06_ev": [3.55, 4.31, 4.49, 4.48, 4.53, 4.45]}, {"from_charge": "0", "to_charge": "+1", "above_valence_edge_in_hse06_ev": {"mean": 0.7, "standard_deviation": 0.25, "sites": 6}, "below_conduction_edge_in_hse06_ev": {"mean": 4.47, "standard_deviation": 0.18, "sites": 6}, "above_valence_edge_by_site_in_hse06_ev": [0.87, 0.89, 0.91, 0.27, 0.72, 0.55]}, {"from_charge": "0", "to_charge": "−1", "above_valence_edge_in_hse06_ev": {"mean": 5.43, "standard_deviation": 0.22, "sites": 6}, "below_conduction_edge_in_hse06_ev": {"mean": -0.26, "standard_deviation": 0.14, "sites": 6}, "above_valence_edge_by_site_in_hse06_ev": [5.5, 5.74, 5.6, 5.14, 5.41, 5.23], "notes_on_hse06": ["At all 6 sites it lies within the conduction band."]}, {"from_charge": "−1", "to_charge": "0", "above_valence_edge_in_hse06_ev": {"mean": 2.04, "standard_deviation": 0.35, "sites": 6}, "below_conduction_edge_in_hse06_ev": {"mean": 3.13, "standard_deviation": 0.35, "sites": 6}, "above_valence_edge_by_site_in_hse06_ev": [2.27, 2.15, 1.36, 1.97, 2.3, 2.19]}], "u_by_charge_in_hse06_ev": {"+1": {"mean": 1.79, "standard_deviation": 0.39, "sites": 6}, "0": {"mean": 1.33, "standard_deviation": 0.26, "sites": 6}}, "states_in_hse06": [{"charge": "+2", "sites_by_where_its_carriers_lie": {"on or beside the defect": 6}, "sites_where_it_is_the_lowest_of_the_charges_tried_somewhere_in_the_gap": 6, "sites_by_unpaired_electrons": {"1": 6}, "sites_by_element_with_most_spin": {"Rh": 6}, "spin_on_the_added_Rh_where_the_state_has_unpaired_electrons": {"mean": 0.61, "standard_deviation": 0.05, "sites": 6}, "bonds_of_the_added_Rh": {"O": {"mean_number": 5.8, "mean_length_angstrom": 2.01}}, "formation_energy_in_r2scan_ev": {"mean": 4.14, "standard_deviation": 0.25, "sites": 6}}, {"charge": "+1", "sites_by_where_its_carriers_lie": {"on or beside the defect": 6}, "sites_where_it_is_the_lowest_of_the_charges_tried_somewhere_in_the_gap": 6, "sites_by_unpaired_electrons": {"0": 5, "2": 1}, "sites_by_element_with_most_spin": {"Rh": 1}, "spin_on_the_added_Rh_where_the_state_has_unpaired_electrons": {"mean": 1.46, "sites": 1}, "bonds_of_the_added_Rh": {"O": {"mean_number": 5.8, "mean_length_angstrom": 2.07}}, "formation_energy_in_r2scan_ev": {"mean": 4.25, "standard_deviation": 0.23, "sites": 6}}, {"charge": "0", "sites_by_where_its_carriers_lie": {"on or beside the defect": 6}, "sites_where_it_is_the_lowest_of_the_charges_tried_somewhere_in_the_gap": 6, "sites_by_unpaired_electrons": {"1": 6}, "sites_by_element_with_most_spin": {"Rh": 6}, "spin_on_the_added_Rh_where_the_state_has_unpaired_electrons": {"mean": 0.83, "standard_deviation": 0.03, "sites": 6}, "bonds_of_the_added_Rh": {"O": {"mean_number": 5.3, "mean_length_angstrom": 2.17}}, "formation_energy_in_r2scan_ev": {"mean": 6.0, "standard_deviation": 0.11, "sites": 6}}, {"charge": "−1", "sites_by_where_its_carriers_lie": {"on or beside the defect": 6}, "sites_where_it_is_the_lowest_of_the_charges_tried_somewhere_in_the_gap": 6, "sites_by_unpaired_electrons": {"2": 3, "0": 3}, "sites_by_element_with_most_spin": {"Rh": 3}, "spin_on_the_added_Rh_where_the_state_has_unpaired_electrons": {"mean": 1.72, "standard_deviation": 0.01, "sites": 3}, "bonds_of_the_added_Rh": {"O": {"mean_number": 4.2, "mean_length_angstrom": 2.2}, "Al": {"mean_number": 0.3, "mean_length_angstrom": 2.44}}, "formation_energy_in_r2scan_ev": {"mean": 8.93, "standard_deviation": 0.16, "sites": 6}}], "film": {"cells": 6, "atoms_in_a_cell": {"Al": 30, "Mg": 15, "O": 60}, "atoms_of_all_its_cells_by_number_of_bonds_in_r2scan": {"Al": {"4": 115, "5": 57, "6": 8}, "Mg": {"4": 20, "5": 57, "6": 13}, "O": {"2": 4, "3": 202, "4": 148, "5": 6}}, "density_in_r2scan_rvv10_g_per_cm3": 3.08, "static_dielectric_constant_in_r2scan": 8.49, "electronic_dielectric_constant_in_r2scan": 2.8, "gap_in_hse06_ev": 5.17, "gap_in_r2scan_ev": 4.1, "cells_found_to_trap_one_hole_stably_with_nothing_added_in_hse06": "6 of 6", "level_of_that_hole_above_valence_edge_in_hse06_ev": {"mean": 0.69, "standard_deviation": 0.19, "sites": 6}, "cells_found_to_trap_one_electron_stably_with_nothing_added_in_hse06": "1 of 6"}, "run_times": ["a batch of r²SCAN relaxations in our DFT code, 115 runs (105 atoms): 10 to 924 s each on 16 vCPUs (AMD EPYC, Intel Xeon).", "a batch of r²SCAN single points in our DFT code, 6 runs (105 atoms): 8 to 11 s each on 16 vCPUs (AMD EPYC).", "a batch of HSE06 relaxations in our DFT code, 37 runs (105 atoms): 42 to 789 s each on 16 vCPUs (AMD EPYC, Intel Xeon).", "a batch of HSE06 single points in our DFT code, 12 runs (105 atoms): 19 to 946 s each on 16 vCPUs (AMD EPYC)."]}